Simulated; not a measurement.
{"material": "ZrO2 with Ta on 12.5% of the cation sites and N on 6.25% of the anion sites, stress-free", "series": ["Fluorite oxides with 4 Ta on cation sites and 4 N on anion sites, in a cell of 32 formula units, stress-free: the host changes", "ZrO2 with 4 X on cation sites and 4 N on anion sites, in a cell of 32 formula units, stress-free: the element X changes", "ZrO2 with n Ta on cation sites and n N on anion sites, in a cell of 32 formula units, stress-free: the number n changes"], "method": "Plane-wave PAW DFT in our DFT code, with static nuclei, in a neutral periodic cell of 32 formula units, Zr28Ta4O60N4. Structures were searched with the learned potential PET-MAD, which also proposed the steps, and relaxed on r²SCAN+rVV10's forces at the k-point (¼, ¼, ¼). Values in r²SCAN, PBEsol and LDA are each relaxed again in that functional, on its own lattice, and HSE06's are single points on the r²SCAN+rVV10 structures. Energies, gaps and charges are taken on four k-points that include Γ, after a search for lower electronic states, which also tries spin in the main method, and in the others if the gap is narrow. A gap is between the last filled and the first empty level there, a defect's included. The smooth cutoff is centred at 570 eV, or 510 eV in HSE06. The cell's edges are free and its angles held, but for the monoclinic phase's own. The polar phase's long axis is a, its polar and spacer layers alternate along b, and its polar axis is c. Space groups are those of the pure oxides. Each phase was tested for a plateau by relaxing its atoms further, towards 0.001 eV/Å, and then its cell if they moved, and any fall of over 0.5 meV per formula unit was kept. The cations are in one fixed quasi-random arrangement. Coordinations are Hoppe's effective ones, with their weighted bond lengths. PET-MAD tried each compensating vacancy or guest anion on each site in turn, separately in each stress-free phase. The search for the tetragonal phase leans against forms in which Hf and Zr lose their eighth bond, and of two searches for a sevenfold phase, one that keeps it whole is preferred to one that half collapses. Two cells' levels are lined up by the mean electrostatic potential at their O atoms. There is no vibrational, surface or interface energy.", "known_errors": ["The checks against measurements give mean differences, for r²SCAN+rVV10 unless another method is named. Our marks were set beforehand. A value's is in brackets, and changes between compositions or stresses have to be within 50% of their size, with 80% going the right way.", "The polar phase's lattice constants, against measured ones of HfO2 with Ce, Y or Zr and of ZrO2: 0.6% off on 16 values (mark 1%). This met our marks.", "The HSE06 gap, against a film of Hf0.5Zr0.5O2: 6% too high on 1 value (mark 10%). This met our marks.", "The tetragonal phase's energy over the monoclinic's at 0 K, against the heats of that change in hot HfO2 and ZrO2: 28% too high on 2 values (mark 30%); the change is 98% off. This missed our marks.", "Whether the dopants with which one lab found a high remanent polarisation (Y, La, Sr, Ba, Nd, Sm and Er) favour polar over monoclinic HfO2, at 6.25%, more than those with a low one (Al, Ga, In, Mg, Co and Ni): 42 of 42 pairs go the right way. This met our marks. The order within either group wasn't tested.", "Which way HfO2's phases move with more Y, Sr, Ba, Mg or Ce, against experiment: 5 of 6 go the right way. This met our marks. The wrong one is Mg's.", "Other dopants weren't checked, nor the effects of vacancies or strain.", "VASP's r²SCAN+rVV10 differs by 6% on 23 energies (of 36 meV per formula unit on average).", "In undoped crystals, on 33 energies (of 47 meV per formula unit on average), the differences from the RPA are 6% for r²SCAN+rVV10, 33% for r²SCAN, 13% for PBEsol, 35% for LDA and 50% for HSE06.", "A doped cell's stress-free phases are searched twice, the second time harder. So a lower form may remain.", "Another quasi-random arrangement of the dopants changed 84 energies between phases by 24% on average, and 28 meV per formula unit at most."], "energy_over_the_polar_phase_meV_per_formula_unit": {"monoclinic (P2₁/c)": {"r²SCAN+rVV10": -46.2, "r²SCAN": -62.3, "PBEsol": -65.0, "LDA": -53.0, "HSE06": -76.0, "methods_agree_on_the_sign": "yes"}, "antipolar orthorhombic (Pbca)": {"r²SCAN+rVV10": -7.3, "r²SCAN": -3.2, "PBEsol": -5.9, "LDA": -7.6, "HSE06": -1.7, "methods_agree_on_the_sign": "too close to tell"}, "tetragonal (P4₂/nmc)": {"r²SCAN+rVV10": 33.2, "r²SCAN": 30.2, "PBEsol": 38.8, "LDA": 32.5, "HSE06": 34.3, "methods_agree_on_the_sign": "yes"}}, "lowest_of_these": {"r²SCAN+rVV10": "monoclinic", "r²SCAN": "monoclinic", "PBEsol": "monoclinic", "LDA": "monoclinic", "HSE06": "monoclinic"}, "r²SCAN+rVV10_over_the_polar_phase_in_two_other_quasi_random_arrangements_searched_once_meV_per_formula_unit": [{"monoclinic": -45.9, "antipolar": -13.2, "tetragonal": 33.0}, {"monoclinic": -44.7, "antipolar": -6.2, "tetragonal": 29.2}], "changes": {"from": "ZrO2, stress-free", "the monoclinic (P2₁/c) phase's energy over the polar phase's, in meV per formula unit": {"r²SCAN+rVV10": -12.0, "r²SCAN": -11.9, "PBEsol": -12.3, "LDA": -13.5, "HSE06": -13.3, "methods_agree_on_the_sign": "yes"}, "the antipolar orthorhombic (Pbca) phase's energy over the polar phase's, in meV per formula unit": {"r²SCAN+rVV10": 6.5, "r²SCAN": 6.8, "PBEsol": 5.3, "LDA": 5.6, "HSE06": 5.7, "methods_agree_on_the_sign": "yes"}, "the tetragonal (P4₂/nmc) phase's energy over the polar phase's, in meV per formula unit": {"r²SCAN+rVV10": 6.4, "r²SCAN": -0.2, "PBEsol": 12.8, "LDA": 22.4, "HSE06": 2.6, "methods_agree_on_the_sign": "too close to tell"}, "the polar phase's gap, in eV": {"r²SCAN+rVV10": -0.87, "r²SCAN": -0.85, "PBEsol": -0.77, "LDA": -0.81, "HSE06": -1.05, "methods_agree_on_the_sign": "yes"}, "the polar phase's last filled and first empty levels, in eV": {"HSE06": [0.73, -0.32]}}, "phases": {"polar orthorhombic (Pca2₁)": {"search": "PET-MAD relaxed 251 starts, of which 251 kept this phase, and r²SCAN+rVV10 refined 18.", "r²SCAN+rVV10": {"a_b_c_A": [5.257, 5.038, 5.072], "volume_per_cation_site_A3": 33.58, "by_element": {"Ta": {"coordination": 6.5, "bond_A": 2.065, "bader_charge_e": 2.94}, "Zr": {"coordination": 6.7, "bond_A": 2.148, "bader_charge_e": 2.68}, "O": {"coordination": 3.3, "bond_A": 2.136, "bader_charge_e": -1.34}, "N": {"coordination": 3.6, "bond_A": 2.106, "bader_charge_e": -1.62}}, "mean_anion_shifts_from_fluorite_A": {"tetragonal_along_a": 0.361, "polar_along_c": 0.286, "antipolar_along_c": 0.279}, "rms_shift_from_the_pure_phase_A": 0.06}, "r²SCAN": {"a_b_c_A": [5.273, 5.049, 5.085]}, "PBEsol": {"a_b_c_A": [5.243, 5.028, 5.06]}, "LDA": {"a_b_c_A": [5.199, 4.994, 5.021]}, "gap_eV": {"r²SCAN+rVV10": 3.53, "r²SCAN": 3.55, "PBEsol": 3.1, "LDA": 3.09, "HSE06": 4.47}, "lowest_sites_found": [{"what": "N", "bonded_sites": ["Ta", "Ta", "Zr", "Zr"], "nearest_dopant_A": 2.1}, {"what": "N", "bonded_sites": ["Ta", "Ta", "Zr", "Zr"], "nearest_dopant_A": 2.1}, {"what": "N", "bonded_sites": ["Ta", "Zr", "Zr", "Zr"], "nearest_dopant_A": 2.1}, {"what": "N", "bonded_sites": ["Ta", "Zr", "Zr", "Zr"], "nearest_dopant_A": 2.1}]}, "monoclinic (P2₁/c)": {"search": "PET-MAD relaxed 251 starts, of which 251 kept this phase, and r²SCAN+rVV10 refined 18.", "r²SCAN+rVV10": {"a_b_c_A": [5.297, 5.114, 5.195], "angles_deg": [90.0, 90.0, 99.3], "volume_per_cation_site_A3": 34.72, "by_element": {"Ta": {"coordination": 6.6, "bond_A": 2.072, "bader_charge_e": 2.93}, "Zr": {"coordination": 6.7, "bond_A": 2.142, "bader_charge_e": 2.67}, "O": {"coordination": 3.4, "bond_A": 2.133, "bader_charge_e": -1.33}, "N": {"coordination": 3.7, "bond_A": 2.124, "bader_charge_e": -1.64}}}, "r²SCAN": {"a_b_c_A": [5.326, 5.134, 5.191], "angles_deg": [90.0, 90.0, 99.5]}, "PBEsol": {"a_b_c_A": [5.292, 5.11, 5.18], "angles_deg": [90.0, 90.0, 99.7]}, "LDA": {"a_b_c_A": [5.244, 5.071, 5.149], "angles_deg": [90.0, 90.0, 99.7]}, "gap_eV": {"r²SCAN+rVV10": 3.48, "r²SCAN": 3.52, "PBEsol": 3.04, "LDA": 2.99, "HSE06": 4.41}, "last_filled_and_first_empty_levels'_shifts_from_the_polar_phase_eV": {"HSE06": [-0.03, -0.09]}, "lowest_sites_found": [{"what": "N", "bonded_sites": ["Ta", "Zr", "Zr", "Zr"], "nearest_dopant_A": 2.1}, {"what": "N", "bonded_sites": ["Ta", "Ta", "Zr", "Zr"], "nearest_dopant_A": 2.1}, {"what": "N", "bonded_sites": ["Ta", "Ta", "Zr", "Zr"], "nearest_dopant_A": 2.1}, {"what": "N", "bonded_sites": ["Ta", "Ta", "Zr", "Zr"], "nearest_dopant_A": 2.2}]}, "antipolar orthorhombic (Pbca)": {"search": "PET-MAD relaxed 251 starts, of which 251 kept this phase, and r²SCAN+rVV10 refined 18.", "r²SCAN+rVV10": {"a_b_c_A": [5.242, 5.011, 5.074], "volume_per_cation_site_A3": 33.32, "by_element": {"Ta": {"coordination": 6.8, "bond_A": 2.077, "bader_charge_e": 2.94}, "Zr": {"coordination": 6.8, "bond_A": 2.15, "bader_charge_e": 2.68}, "N": {"coordination": 3.8, "bond_A": 2.11, "bader_charge_e": -1.62}, "O": {"coordination": 3.4, "bond_A": 2.139, "bader_charge_e": -1.34}}}, "r²SCAN": {"a_b_c_A": [5.25, 5.024, 5.088]}, "PBEsol": {"a_b_c_A": [5.23, 5.002, 5.063]}, "LDA": {"a_b_c_A": [5.193, 4.967, 5.023]}, "gap_eV": {"r²SCAN+rVV10": 3.23, "r²SCAN": 3.24, "PBEsol": 2.81, "LDA": 2.78, "HSE06": 4.15}, "last_filled_and_first_empty_levels'_shifts_from_the_polar_phase_eV": {"HSE06": [0.17, -0.15]}, "lowest_sites_found": [{"what": "N", "bonded_sites": ["Ta", "Zr", "Zr", "Zr"], "nearest_dopant_A": 2.2}, {"what": "N", "bonded_sites": ["Ta", "Ta", "Zr", "Zr"], "nearest_dopant_A": 2.2}, {"what": "N", "bonded_sites": ["Ta", "Ta", "Zr", "Zr"], "nearest_dopant_A": 2.2}, {"what": "N", "bonded_sites": ["Ta", "Ta", "Zr", "Zr"], "nearest_dopant_A": 2.2}]}, "tetragonal (P4₂/nmc)": {"search": "PET-MAD relaxed 355 starts, of which 287 kept this phase, and r²SCAN+rVV10 refined 18.", "r²SCAN+rVV10": {"a_b_c_A": [5.239, 5.076, 5.08], "volume_per_cation_site_A3": 33.78, "by_element": {"Ta": {"coordination": 4.9, "bond_A": 1.97, "bader_charge_e": 2.89}, "Zr": {"coordination": 6.5, "bond_A": 2.147, "bader_charge_e": 2.69}, "O": {"coordination": 3.1, "bond_A": 2.126, "bader_charge_e": -1.34}, "N": {"coordination": 2.6, "bond_A": 2.04, "bader_charge_e": -1.63}}, "rms_shift_from_the_pure_phase_A": 0.19, "share_of_Hf_and_Zr_with_eight_bonds_of_those_that_vacancies_allow": 0.89}, "r²SCAN": {"a_b_c_A": [5.27, 5.086, 5.092]}, "PBEsol": {"a_b_c_A": [5.213, 5.066, 5.069]}, "LDA": {"a_b_c_A": [5.13, 5.024, 5.028]}, "gap_eV": {"r²SCAN+rVV10": 3.95, "r²SCAN": 3.98, "PBEsol": 3.49, "LDA": 3.36, "HSE06": 4.92}, "last_filled_and_first_empty_levels'_shifts_from_the_polar_phase_eV": {"HSE06": [-0.13, 0.33]}, "lowest_sites_found": [{"what": "N", "bonded_sites": ["Ta", "Zr", "Zr", "Zr"], "nearest_dopant_A": 2.1}, {"what": "N", "bonded_sites": ["Ta", "Ta", "Zr", "Zr"], "nearest_dopant_A": 2.1}, {"what": "N", "bonded_sites": ["Ta", "Zr", "Zr", "Zr"], "nearest_dopant_A": 2.1}, {"what": "N", "bonded_sites": ["Ta", "Zr", "Zr", "Zr"], "nearest_dopant_A": 2.1}]}, "non-polar orthorhombic (Pbcn)": {"search": "PET-MAD relaxed 411 starts, of which 223 kept this phase, and r²SCAN+rVV10 refined 18.", "not_found": "In r²SCAN+rVV10 it relaxed to a structure nearer to the polar phase. It ended 0.07 Å rms from the pure polar phase, with 0 atoms over 0.7 Å from its sites, and 4% of the way to the Pbcn phase. That end lies at +17.2 meV per formula unit from the polar phase."}}, "r²SCAN+rVV10_structure_of_the_polar_phase": {"cell_A": [[10.515, 0.0, 0.0], [0.0, 10.075, 0.0], [0.0, 0.0, 10.144]], "fractional_positions": {"Ta": "0.0108 0.0144 0.0032; 0.2379 0.5135 0.2515; 0.5097 0.5153 0.4967; 0.4872 0.7326 0.7502", "Zr": "0.0164 0.0080 0.5005; 0.9838 0.2387 0.2491; 0.9838 0.2419 0.7477; 0.0159 0.5067 0.0014; 0.0142 0.5075 0.4980; 0.9836 0.7428 0.2494; 0.9859 0.7402 0.7491; 0.2362 0.0077 0.2522; 0.2357 0.0049 0.7521; 0.2653 0.2435 0.0002; 0.2644 0.2427 0.5026; 0.2365 0.5099 0.7477; 0.2644 0.7449 0.9972; 0.2708 0.7346 0.4998; 0.5139 0.0085 0.0022; 0.5146 0.0070 0.4997; 0.4880 0.2445 0.2525; 0.4852 0.2430 0.7498; 0.5177 0.5116 0.9965; 0.4822 0.7383 0.2483; 0.7364 0.0099 0.2478; 0.7340 0.0055 0.7515; 0.7678 0.2370 0.9998; 0.7632 0.2426 0.5028; 0.7346 0.5073 0.2506; 0.7318 0.5117 0.7514; 0.7621 0.7410 0.9991; 0.7660 0.7423 0.4993", "O": "0.1364 0.1409 0.1252; 0.1159 0.1432 0.3764; 0.1352 0.1429 0.6279; 0.1090 0.1417 0.8815; 0.0704 0.4114 0.1828; 0.1851 0.4085 0.4213; 0.0685 0.4082 0.6749; 0.1834 0.4099 0.9290; 0.1406 0.6403 0.1295; 0.1175 0.6390 0.3718; 0.1328 0.6440 0.6245; 0.1154 0.6461 0.8777; 0.0666 0.9083 0.1710; 0.1830 0.9070 0.4272; 0.0670 0.9092 0.6811; 0.1810 0.9147 0.9345; 0.3850 0.1137 0.1283; 0.3659 0.1109 0.3775; 0.3851 0.1033 0.6276; 0.3629 0.1080 0.8779; 0.3143 0.3508 0.1873; 0.4382 0.3446 0.4416; 0.3140 0.3370 0.6837; 0.4322 0.3422 0.9298; 0.3788 0.6037 0.1226; 0.3644 0.6111 0.8738; 0.3191 0.8437 0.1742; 0.4311 0.8426 0.4249; 0.3177 0.8363 0.6860; 0.4330 0.8421 0.9223; 0.6327 0.1480 0.1269; 0.6152 0.1453 0.3771; 0.6335 0.1369 0.6271; 0.6151 0.1430 0.8758; 0.5662 0.4117 0.1818; 0.6800 0.4138 0.4330; 0.5667 0.4069 0.6707; 0.6830 0.4089 0.9298; 0.6335 0.6444 0.1273; 0.6124 0.6431 0.3785; 0.6322 0.6419 0.6197; 0.5655 0.9115 0.1809; 0.6839 0.9106 0.4342; 0.5644 0.8961 0.6820; 0.6853 0.9148 0.9359; 0.8649 0.1066 0.3775; 0.8838 0.1046 0.6253; 0.8693 0.1022 0.8726; 0.8177 0.3417 0.1797; 0.9309 0.3401 0.4318; 0.8152 0.3373 0.6834; 0.9334 0.3416 0.9280; 0.8858 0.6068 0.1252; 0.8655 0.6060 0.3754; 0.8840 0.6047 0.6253; 0.8682 0.6101 0.8761; 0.8133 0.8350 0.1882; 0.9357 0.8384 0.4314; 0.8166 0.8376 0.6829; 0.9359 0.8515 0.9361", "N": "0.3671 0.5936 0.3717; 0.3951 0.6048 0.6261; 0.6122 0.6495 0.8696; 0.8890 0.1004 0.1211"}}, "run_times": ["one phase's search with PET-MAD, and its r²SCAN+rVV10 relaxations in our DFT code, 20 runs (96 atoms): 865 to 10,221 s each on 8 vCPUs (AMD EPYC, Intel Xeon).", "tighter r²SCAN+rVV10 relaxations of the phases in our DFT code, 12 runs (96 atoms): 85 to 201 s each on 8 vCPUs (AMD EPYC, Intel Xeon).", "r²SCAN+rVV10 single points in our DFT code, with a search for lower electronic states and Bader charges (96 atoms): 1,327 s on 8 vCPUs (AMD EPYC).", "the phases, bands and saddle relaxed again in r²SCAN, in our DFT code, with steps from PET-MAD (96 atoms): 5,193 s on 8 vCPUs (Intel Xeon).", "tighter r²SCAN relaxations of the phases in our DFT code (96 atoms): 618 s on 8 vCPUs (Intel Xeon).", "r²SCAN single points in our DFT code, with a search for lower electronic states (96 atoms): 678 s on 8 vCPUs (AMD EPYC 9755).", "the phases, bands and saddle relaxed again in PBEsol, in our DFT code, with steps from PET-MAD (96 atoms): 2,933 s on 8 vCPUs (Intel Xeon).", "tighter PBEsol relaxations of the phases in our DFT code (96 atoms): 228 s on 8 vCPUs (Intel Xeon).", "PBEsol single points in our DFT code, with a search for lower electronic states (96 atoms): 258 s on 8 vCPUs (Intel Xeon).", "the phases, bands and saddle relaxed again in LDA, in our DFT code, with steps from PET-MAD (96 atoms): 2,811 s on 8 vCPUs (Intel Xeon).", "tighter LDA relaxations of the phases in our DFT code (96 atoms): 229 s on 8 vCPUs (Intel Xeon).", "LDA single points in our DFT code, with a search for lower electronic states (96 atoms): 325 s on 8 vCPUs (Intel Xeon).", "HSE06 single points in our DFT code, with a search for lower electronic states, 2 runs (96 atoms): 59 to 79 s each on one H100.", "r²SCAN+rVV10 single points in our DFT code, with a search for lower electronic states, 3 runs (96 atoms): 291 to 476 s each on 8 vCPUs (Intel Xeon)."]}